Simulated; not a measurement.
{"formula": "PdRhTe6", "space_group": "R-3", "property": "Bader charges", "method": {"name": "r²SCAN+rVV10, with Bader's analysis of the density", "program": "our DFT code", "known_error": "In our tests on over 100 crystals, our DFT code's and VASP's mean charges of an element differed by 0.01 e in the median, and by about 0.3 e at most, in perchlorates, where our DFT code's match a calculation with all the electrons."}, "notes": ["A Bader charge is not an oxidation state: in a salt it's usually smaller, and in an alloy it also counts how the atoms share the space.", "Our own script averages the atoms' charges, and gives any maximum of the density on a bond between two like atoms of a non-metal or metalloid to those atoms.", "Electrons between the atoms, as in an electride, count as an atom's unless the density has a maximum there.", "The values leave out spin–orbit coupling."], "structure": {"cell": {"a": 6.617, "c": 15.912}, "sites": [["Pd", "3a", 0, 0, 0], ["Rh", "3b", 0, 0, 0.5], ["Te", "18f", 0.0084, 0.3052, 0.2505]], "relaxed_in": "r²SCAN+rVV10", "starting_structure": "a calculated one from the Alexandria database"}, "values": {"mean_charges_e": {"Pd": -0.2, "Rh": -0.24, "Te": 0.07}, "mean_basin_volumes_Å3": {"Pd": 18.4, "Rh": 17.8, "Te": 27.5}}, "ground_state": {"method": "r²SCAN+rVV10", "program": "our DFT code", "energy_above_hull_meV_per_atom": 87, "magnetic_order": "none"}, "run_times": {"this_property": ["Our DFT code, r²SCAN+rVV10 single point with Bader charges (8 atoms, 448 k-points): 12 s on 16 vCPUs (AMD EPYC)."]}}